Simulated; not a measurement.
{"formula": "Ti5WAl4", "space_group": "P4/mmm", "property": "magnetic ground state among collinear orders", "method": {"name": "r²SCAN", "program": "dft", "known_error": "On metals with no moment on V to Ni or in an f shell in our tests, it told rightly whether a magnet has a net moment or is an antiferromagnet in 4 of 7, gave moments to 7 of 18 that have no magnetic order, and made weak magnets' moments several times too large. Its competing phases and elements may have used any of our builds. Put on one zero, their energies agreed within 0.13 meV per atom in nine of ten, but about one magnetic run in fifty ended in another state."}, "notes": ["The moments are spins alone, and a site's is that within a sphere whose radius is about 0.4 of its atom's shortest bond.", "A label such as Ti1 counts that element's sites, in the structure's order.", "The values with spin–orbit coupling rest on a further run, with no atom moved and the spins started along c. All the others leave it out.", "r²SCAN can give a metal moments that are too large, or that the real one lacks, and can choose the wrong order."], "caution": "Some of these results are doubtful; see the notes after them.", "values": {"magnetic_order": "antiferromagnetic", "kind_of_order_is_decided_in_this_method": false, "net_moment_μB_per_formula_unit": 0.0, "site_moments_μB": {"Ti1": [0.56, -0.56], "Ti2": [0.59, -0.59], "Ti3": [0.04, -0.04]}, "with_spin_orbit": {"sizes_of_spin_moments_μB": {"Ti": {"from": 0.05, "to": 0.61}}}, "without_it_on_the_same_k_points": {"sizes_of_spin_moments_μB": {"Ti": {"from": 0.05, "to": 0.61}}}, "list_of_orders": [{"order": "the ground state's order (spins opposed in all of the Ti1–Ti2 pairs at 2.92 Å, none of the Ti1–Ti1 pairs at 3.30 Å and all of the Ti2–Ti2 pairs at 8.93 Å)", "energy_meV_per_magnetic_atom": -0.7}, {"order": "spins opposed in all of the Ti1–Ti2 pairs at 2.92 Å, none of the Ti1–Ti1 pairs at 3.30 Å and none of the Ti2–Ti2 pairs at 8.93 Å (0.7 μB on Ti)", "energy_meV_per_magnetic_atom": 0}, {"order": "spins opposed in all of the Ti1–Ti2 pairs at 2.92 Å, all of the Ti1–Ti1 pairs at 3.30 Å and all of the Ti2–Ti2 pairs at 8.93 Å", "energy_meV_per_magnetic_atom": 6.3}]}, "structure": {"cell": {"a": 3.287, "c": 14.894}, "sites": [["Ti", "1a", 0, 0, 0], ["Ti", "2g", 0, 0, 0.198], ["Ti", "2g", 0, 0, 0.4031], ["W", "1d", 0.5, 0.5, 0.5], ["Al", "2h", 0.5, 0.5, 0.0978], ["Al", "2h", 0.5, 0.5, 0.3014]], "relaxed_in": "r²SCAN", "starting_structure": "a calculated one from the Alexandria database"}, "ground_state": {"method": "r²SCAN", "program": "dft", "energy_above_hull_meV_per_atom": 67}, "notes_on_the_results": {"notes": ["By their coarse meshes of k-points, the list's energies can be several meV off.", "The magnetic order is undecided, since the lowest states are too close to rank with confidence. One of them has a net moment of 0.8 μB per formula unit, and the values are for another. Spins are opposed in all of the Ti1–Ti2 pairs at 2.95 Å and in none of the Ti1–Ti1 pairs at 3.29 Å. The spins form alternating (001) layers, 3.0 to 9.0 Å apart.", "This is the lowest state found from 14 collinear starts. The list's distances and energies, per magnetic atom, are from rougher runs with fewer k-points, on the structure relaxed from parallel spins. With the two compared states relaxed and with the full k-points, this state lies 0.4 meV per magnetic atom below the state that parallel spins led to. Some spins of a parallel start turned over by themselves, so there is no relaxed parallel state to compare with. The list leaves out further states, from +6.5 up. The atoms that count as magnetic here are 3/5 of the Ti."]}}